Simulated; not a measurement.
{"formula": "SrSi7P10", "space_group": "P1", "property": "electronic permittivity and Born charges", "method": {"name": "HSE06 perturbation theory, with the ions held, on the structure from r²SCAN", "program": "dft", "known_error": "In our tests of HSE06 on 19 crystals without moments, the electronic permittivity was typically 2% from the measured one, and at worst 35% too low."}, "notes": ["The indices and the reflectance, at normal incidence, hold well below the gap and above the vibrations, and the polarisability is by Clausius and Mossotti's relation. A single permittivity is a mean over directions, and the single index and the reflectance follow from the mean electronic permittivity. The principal indices are listed lowest first, and the birefringence is their spread.", "Tensors have x along a and y in the plane of a and b, and a Born tensor is that of the atom at its site's listed position, with a row for each direction of the field. An element's sites are numbered in the structure's order.", "The structure's stability wasn't tested in HSE06."], "caution": "Some of these results are doubtful; see the notes after them.", "structure": {"cell": {"a": 6.185, "b": 8.095, "c": 8.193, "alpha": 106.77, "beta": 99.14, "gamma": 105.19}, "sites": [["Sr", "1a", -0.0001, 0.0031, 0.0009], ["Si", "1a", 0.0431, 0.8233, 0.4481], ["Si", "1a", 0.2342, 0.5837, 0.0865], ["Si", "1a", 0.4197, 0.2963, 0.7406], ["Si", "1a", 0.4875, 0.6384, 0.5226], ["Si", "1a", 0.5702, 0.0096, 0.363], ["Si", "1a", 0.6662, 0.3803, 0.1713], ["Si", "1a", 0.9501, 0.4617, 0.6196], ["P", "1a", 0.1027, 0.3513, 0.8182], ["P", "1a", 0.2136, 0.7252, 0.6468], ["P", "1a", 0.28, 0.092, 0.4569], ["P", "1a", 0.3508, 0.4269, 0.2509], ["P", "1a", 0.443, 0.8462, 0.081], ["P", "1a", 0.5452, 0.1608, 0.9139], ["P", "1a", 0.6722, 0.5546, 0.7285], ["P", "1a", 0.7579, 0.9046, 0.5586], ["P", "1a", 0.8392, 0.2518, 0.3473], ["P", "1a", 0.9161, 0.6389, 0.1644]], "relaxed_in": "r²SCAN", "starting_structure": "a calculated one from the Open Quantum Materials Database"}, "values": {"electronic_permittivity": 9.52, "refractive_index": 3.08, "principal_refractive_indices": [3.05, 3.061, 3.143], "birefringence": 0.093, "reflectance_below_the_gap": 0.26, "electronic_polarisability_Å3_per_formula_unit": 64.7, "electronic_permittivity_tensor": [[9.31, 0.04, -0.01], [0.04, 9.69, -0.25], [-0.01, -0.25, 9.55]], "born_charges_e": [{"site": "Sr", "mean": 3.25, "tensor": [[3.16, 0.03, -0.02], [0.04, 3.41, -0.04], [0.03, -0.09, 3.17]]}, {"site": "Si1", "mean": 2.0, "tensor": [[2.04, -0.08, 0.02], [-0.12, 2.1, 0.11], [0.42, 0.22, 1.85]]}, {"site": "Si2", "mean": 2.2, "tensor": [[2.04, -0.21, -0.11], [0.37, 2.44, -0.04], [-0.1, 0.38, 2.11]]}, {"site": "Si3", "mean": 2.22, "tensor": [[1.98, -0.01, -0.17], [-0.17, 2.28, 0.27], [0, -0.96, 2.42]]}, {"site": "Si4", "mean": 1.88, "tensor": [[1.93, 0.02, -0.27], [0.04, 1.67, -0.38], [0.03, 0.05, 2.05]]}, {"site": "Si5", "mean": 2.14, "tensor": [[2.24, -0.36, 0.26], [-0.21, 2.22, -0.06], [-0.28, 0.13, 1.97]]}, {"site": "Si6", "mean": 2.14, "tensor": [[2.13, 0.42, 0.1], [-0.35, 1.95, -0.42], [0.06, 0.18, 2.32]]}, {"site": "Si7", "mean": 1.99, "tensor": [[2.23, 0.21, 0.48], [0.44, 1.61, 0.31], [0.17, -0.14, 2.14]]}, {"site": "P1", "mean": -1.61, "tensor": [[-1.34, 0.23, 0], [0.25, -1.4, -0.1], [0.03, 0.12, -2.08]]}, {"site": "P2", "mean": -1.62, "tensor": [[-2.1, 0.03, 0.14], [-0.05, -1.53, 0.24], [0.17, 0.3, -1.23]]}, {"site": "P3", "mean": -1.72, "tensor": [[-1.74, -0.12, 0.05], [-0.21, -1.7, -0.4], [0.13, -0.25, -1.71]]}, {"site": "P4", "mean": -1.85, "tensor": [[-1.85, 0.19, -0.14], [0.16, -1.78, 0.19], [-0.1, -0.11, -1.92]]}, {"site": "P5", "mean": -2.09, "tensor": [[-2.16, -0.22, 0.01], [-0.33, -2.33, -0.62], [0.03, -0.51, -1.79]]}, {"site": "P6", "mean": -2.13, "tensor": [[-2.13, 0.22, -0.15], [0.22, -1.43, 0.15], [-0.37, 0.2, -2.82]]}, {"site": "P7", "mean": -1.72, "tensor": [[-1.74, -0.14, -0.1], [-0.07, -2.1, 0.11], [-0.12, 0.42, -1.32]]}, {"site": "P8", "mean": -1.65, "tensor": [[-1.87, 0.13, -0.21], [0.12, -1.56, 0.52], [-0.35, 0.36, -1.53]]}, {"site": "P9", "mean": -1.72, "tensor": [[-1.26, -0.11, -0.12], [-0.04, -2.04, 0.14], [0.04, 0.07, -1.88]]}, {"site": "P10", "mean": -1.71, "tensor": [[-1.57, -0.22, 0.24], [-0.1, -1.82, 0.02], [0.18, -0.37, -1.74]]}]}, "ground_state": {"method": "r²SCAN", "program": "dft", "energy_above_hull_meV_per_atom": 0, "magnetic_order": "none"}, "notes_on_the_results": {"notes": ["Where the gap without exact exchange is narrow or closed, as it is here, HSE06's electronic permittivity can be far off.", "The remaining notes are on the crystal's structure and ground state.", "At its size, the gap in r²SCAN is typically 20 to 40% too narrow, by our tests, and can be under half the real one."]}, "run_times": {"this_property": ["HSE06 single point (18 atoms, 36 k-points): 37 s on 16 vCPUs (AMD EPYC).", "HSE06 DFPT permittivity and Born charges with their ground state (18 atoms, 36 k-points, 96-point k-mesh for the field's response in a reduced basis, 144-point k-mesh for the sum of the electric susceptibility, 2×2×2 k-mesh for the exact exchange in that response): 74 min on 32 vCPUs (Intel Xeon).", "Together these used 40 vCPU-hours."]}}